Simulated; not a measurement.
{"formula": "ZrBi", "space_group": "P2_13", "property": "relaxed structure and formation energy", "method": {"name": "r²SCAN", "program": "dft", "known_error": "On compounds other than oxides and halides in our tests, it missed measured formation enthalpies by 0.06 eV per atom and volumes by 1.6% on average. Its competing phases and elements may have used any of our builds. Put on one zero, their energies agreed within 0.13 meV per atom in nine of ten, but about one magnetic run in fifty ended in another state."}, "notes": ["A learned potential took the relaxation's first steps, and DFT finished it. No distortion of lower symmetry was looked for, except any that an order of spins or orbitals brings, so the crystal may be unstable against one.", "The values with spin–orbit coupling rest on a further run, with no atom moved. All the others leave it out. In our tests on four compounds of Pb, formation energies lay 0.12 eV per atom below measured enthalpies on average without the coupling, and 0.03 below with it.", "The hull is built from a list of measured and predicted phases of these elements, in the same method. Most of those were relaxed by a learned potential and then loosely by DFT, which in a few left the potential's cell as it was.", "In our tests the cohesive energies of 22 transition metals missed by 0.4 eV per atom on average, and a compound carries its elements' errors in proportion.", "Without spin–orbit coupling, which lowers free atoms of Tl, Pb, Bi and Po, the cohesive energy is too high.", "The states at the Fermi level are averaged over about 0.1 eV.", "The formation energy is relative to ω-Zr (lower in r²SCAN than its usual form) and rhombohedral Bi."], "values": {"formation_energy_eV_per_atom": -0.467, "energy_above_hull_meV_per_atom": 10, "cohesive_energy_eV_per_atom": 4.45, "band_gap_eV": 0.0, "states_at_fermi_level_per_eV_per_atom": 0.46, "unenhanced_sommerfeld_coefficient_mJ_per_K2_per_mol_of_atoms": 1.09, "density_g_per_cm3": 10.15, "volume_Å3_per_atom": 24.55, "magnetic_order": "none", "formation_energy_with_spin_orbit_eV_per_atom": -0.428, "band_gap_with_spin_orbit_eV": 0.0, "states_at_fermi_level_with_spin_orbit_per_eV_per_atom": 0.46, "dimensions_of_bonding": 3, "is_polar": false, "nearest_neighbours_Å": {"Zr–Bi": 3.01}, "neighbours": {"Zr": "7 Bi (1 at 3.01, 3 at 3.06 and 3 at 3.21 Å) and 6 Zr at 3.57 Å", "Bi": "7 Zr (1 at 3.01, 3 at 3.06 and 3 at 3.21 Å) and 6 Bi at 3.60 Å"}, "lowest_mixture_of_other_formulas": [{"formula": "Zr8Bi9", "space_group": "P4/nmm", "share_of_atoms": 0.75, "formation_energy_eV_per_atom": -0.416, "structure_is_by_analogy": true}, {"formula": "Zr10Bi7", "space_group": "P-31m", "share_of_atoms": 0.25, "formation_energy_eV_per_atom": -0.463, "structure_is_by_analogy": true}], "energy_above_that_mixture_meV_per_atom": -40}, "measured": ["Measured on ZrBi (Cmcm): volume 24.80 Å³/atom (293 K, diffraction)."], "structure": {"cell": {"a": 5.812}, "sites": [["Zr", "4a", 0.1072, 0.1072, 0.1072], ["Bi", "4a", 0.4066, 0.4066, 0.4066]], "relaxed_in": "r²SCAN", "before_relaxation": {"source": "a calculated one from the Alexandria database", "space_group": "P2_13", "cell": {"a": 5.836}, "sites": [["Zr", "4a", 0.1073, 0.1073, 0.1073], ["Bi", "4a", 0.4062, 0.4062, 0.4062]]}}, "notes_on_the_results": {"notes": ["The crystal lies 10 meV per atom above another structure of this formula, a measured one (COD 8100032) in space group Cmcm. That structure has a formation energy of −0.477 eV per atom and 25.4 Å³ per atom, and is listed with 12 atoms in its primitive cell. On its own mesh of k-points, that structure's gap is zero in r²SCAN.", "The relaxed crystal is itself among the listed phases, one built by analogy with a form of ZrSb.", "No lower state came from starting with parallel spins."]}, "run_times": {"relaxation_and_ground_state": ["The learned potential PET-MAD, first guess at the structure, which DFT may not use (8 atoms): 10 s on 4 vCPUs (AMD EPYC).", "r²SCAN single point, 5 runs (8 atoms): from 11 s (250 k-points, light settings) to 26 s (250 k-points, spin-polarised, light settings) on 4 vCPUs (Intel Xeon), summing to 90 s.", "r²SCAN relaxation (8 atoms, 250 k-points, 5 steps): 22 s on 4 vCPUs (Intel Xeon).", "r²SCAN single point with band energies (8 atoms, 250 k-points, bands at 69 k-points): 30 s on 4 vCPUs (Intel Xeon).", "r²SCAN single point with density of states (8 atoms, 5×5×5 k-mesh, 10×10×10 k-mesh for the density of states): 14 s on 4 vCPUs (Intel Xeon).", "r²SCAN+SOC single point with density of states (8 atoms, 5×5×5 k-mesh, 10×10×10 k-mesh for the density of states): 10 s on 16 vCPUs (AMD EPYC).", "Together these used 14 vCPU-minutes."]}}